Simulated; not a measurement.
{"formula": "CaAu4Ga4", "space_group": "P4_2/nmc", "property": "relaxed structure and formation energy", "method": {"name": "r²SCAN", "program": "our DFT code", "known_error": "On alloys and other crystals with few anions or none in our tests, it missed measured formation enthalpies by 0.05 eV per atom and volumes by 1.5% on average. Its competing phases and elements may have used any of our builds. Put on one zero, their energies agreed within 0.13 meV per atom in nine of ten, but about one magnetic run in fifty ended in another state."}, "notes": ["A learned potential took the relaxation's first steps, and DFT finished it. No distortion of lower symmetry was looked for, except any that an order of spins or orbitals brings, so the crystal may be unstable against one.", "The values with spin–orbit coupling rest on a further run, with no atom moved. All the others leave it out. In our tests on six compounds, our DFT code and VASP differed by 0.01 eV per atom on average in the coupling's effect on the formation energy.", "The hull is built from a list of measured and predicted phases of these elements, in the same method. Most of those were relaxed by a learned potential and then loosely by DFT, which in a few left the potential's cell as it was.", "In our tests the cohesive energies of 22 transition metals missed by 0.4 eV per atom on average, and a compound carries its elements' errors in proportion.", "The states at the Fermi level are averaged over about 0.1 eV.", "The formation energy is relative to fcc Ca, fcc Au and α-Ga.", "Our list of phases has no other structure of this formula, so none was compared."], "values": {"formation_energy_eV_per_atom": -0.379, "energy_above_hull_meV_per_atom": 61, "cohesive_energy_eV_per_atom": 3.39, "band_gap_eV": 0.0, "states_at_fermi_level_per_eV_per_atom": 0.35, "unenhanced_sommerfeld_coefficient_mJ_per_K2_per_mol_of_atoms": 0.83, "density_g_per_cm3": 10.4, "volume_Å3_per_atom": 19.63, "magnetic_order": "none", "formation_energy_with_spin_orbit_eV_per_atom": -0.393, "band_gap_with_spin_orbit_eV": 0.0, "states_at_fermi_level_with_spin_orbit_per_eV_per_atom": 0.35, "dimensions_of_bonding": 3, "is_polar": false, "nearest_neighbours_Å": {"Au–Ga": 2.59, "Ca–Au": 3.21}, "neighbours": {"Ca": "12 Au (4 at 3.21 and 8 at 3.87 Å) and 12 Ga (8 at 3.62 and 4 at 3.84 Å)", "Au": "5 Ga (1 at 2.59, 2 at 2.60 and 2 at 2.68 Å), 1 Au at 2.82 Å and 3 Ca (1 at 3.21 and 2 at 3.87 Å) [3 more Au at 3.36 to 3.56 Å]", "Ga": "5 Au (1 at 2.59, 2 at 2.60 and 2 at 2.68 Å), 3 Ga (1 at 2.91 and 2 at 3.07 Å) and 2 Ca at 3.62 Å [1 more Ga at 3.47 Å]"}, "lowest_mixture_of_other_formulas": [{"formula": "AuGa2", "space_group": "Fm-3m", "share_of_atoms": 0.444, "formation_energy_eV_per_atom": -0.225, "structure_is_from": "the Materials Project"}, {"formula": "CaAu3Ga", "space_group": "Pa-3", "share_of_atoms": 0.37, "formation_energy_eV_per_atom": -0.614, "structure_is_from": "the Materials Project"}, {"formula": "CaAu2Ga2", "space_group": "P4/nmm", "share_of_atoms": 0.185, "formation_energy_eV_per_atom": -0.605, "structure_is_by_analogy": true}], "energy_above_that_mixture_meV_per_atom": 61}, "structure": {"origin_choice": 2, "cell": {"a": 6.377, "c": 8.689}, "sites": [["Ca", "2a", 0.75, 0.25, 0.75], ["Au", "8g", 0.25, 0.0288, 0.5577], ["Ga", "8g", 0.25, 0.0222, 0.8559]], "relaxed_in": "r²SCAN", "before_relaxation": {"source": "a calculated one from the Alexandria database", "space_group": "P4_2/nmc", "origin_choice": 2, "cell": {"a": 6.534, "c": 8.687}, "sites": [["Ca", "2a", 0.75, 0.25, 0.75], ["Au", "8g", 0.25, 0.0316, 0.5584], ["Ga", "8g", 0.25, 0.0173, 0.8598]]}}, "notes_on_the_results": {"notes": ["No lower state came from starting with parallel spins."]}, "run_times": {"relaxation_and_ground_state": ["The learned potential PET-MAD, first guess at the structure, which DFT may not use (18 atoms): 13 s on 4 vCPUs (AMD EPYC).", "Our DFT code, r²SCAN single point, 4 runs (18 atoms): from 26 s (96 k-points, light settings) to 47 s (96 k-points, spin-polarised, light settings) on 4 vCPUs (Intel Xeon), summing to 2.5 min.", "Our DFT code, r²SCAN single point (18 atoms, 256 k-points): 15 s on 16 vCPUs (Intel Xeon).", "Our DFT code, r²SCAN relaxation (18 atoms, 108 k-points, 6 steps): 26 s on 16 vCPUs (Intel Xeon).", "Our DFT code, r²SCAN single point with band energies (18 atoms, 150 k-points, bands at 72 k-points): 32 s on 16 vCPUs (Intel Xeon).", "Our DFT code, r²SCAN single point with density of states (18 atoms, 64 k-points, 512-point k-mesh for the density of states): 26 s on 16 vCPUs (Intel Xeon).", "Our DFT code, r²SCAN+SOC single point with density of states (18 atoms, 64 k-points, 512-point k-mesh for the density of states): 65 s on 16 vCPUs (Intel Xeon).", "Together these used 55 vCPU-minutes."]}}